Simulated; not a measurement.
{"fragment": "SiH4", "formula": "SiH4", "covered_by": "CH2CHCH2*, 7 in the cell, or 4.4 a nm²", "face": "MnP-type RhSi(011)", "about": "Part of a network of reactions for the thermal atomic layer deposition of RhSi on itself. The slab was cut from the crystal at rev-vdW-DF2's lattice (a = 5.570, b = 3.107, c = 6.393 Å), and is 7.0 Å thick, with its lowest 50% of atoms held and Si outermost. In rev-vdW-DF2 it had the lowest surface energy of 38 endings of 9 low-index faces that aren't polar, each in its smallest cell, at chemical potentials midway between those of the film's equilibria with its two neighbouring solids. In rev-vdW-DF2's tests of this slab with Cl, CO and an adatom, a finer k-mesh than the energies' moved an energy of adsorption by up to 0.02 eV (1.2%), and more held layers by 0.05 eV (3.8%), where the percentages are of those energies' mean size. The film is taken to be this form of the crystal, though it may grow in another, or be amorphous.", "method": "Plane-wave PAW DFT in our DFT code. rev-vdW-DF2 made the structures and vibrations, from starts that learned potentials proposed, and r²SCAN+rVV10, optB88-vdW and RPBE are single points on those structures. optB88-vdW is close kin to rev-vdW-DF2, so their agreement shows little. RPBE has no dispersion, so it binds large fragments too weakly, to the slab and to each other. A star marks what is adsorbed. Energies are electronic, with no zero-point energy unless they say so. PET-MAD ran with D3 dispersion. The slab is Rh48Si48, with its lowest 48 atoms held, in a cell of 1.58 nm² by 27.5 Å, with a dipole correction. Its k-mesh is 2×2 shifted for structures and 2×2 shifted for energies, which are extrapolated from a Gaussian smearing of 0.2 eV. Each energy had a search for lower electronic states. rev-vdW-DF2's also tested for a magnet, and the other methods have spin only where it found one. In a bond or a structure the slab's atoms are marked (s) and the layer's (l), and z is from the slab's highest atom under the layer alone. Atoms count as bonded within 1.22 times the sum of their covalent radii plus 0.1 Å, and hollows of different stacking aren't told apart. Wavenumbers are with the slab held still, so by the reduced mass the stretch of a bond to one of its atoms is too low, by up to about half where that atom is much the lighter. The layer is held still too, so the stretch of a heavy atom's bond to one of its light atoms can be several times too low. The layer's copies are spectators, and whatever the equation names is added to them. Every structure has that same count, which stay whole on the slab but are arranged anew, and its energy is taken against the layer alone, as its own search arranged it, which needn't be the lowest way. What is added can squeeze the spectators into the rest of a small cell, which can cost more than on a wide face at this coverage. Only a metal atom that is added, bare or in a complex, may bond to spectators, and not if one of its ligands is their like. Any other bond to one counts as another species, and so as another step. Whether such a layer would form, or last at a process's temperature, isn't tested here.", "the_layer_alone_in_rev-vdW-DF2": {"copies_by_their_bonds": {"C to 1 Si": 4, "C to 1 Rh (×2); C to 1 Si": 2, "C to 1 Rh; C to 1 Si (×2)": 1}}, "known_errors": ["Against 9 binding energies of H, O and small molecules on Ru, Rh and Ir, derived from measurements, the mean absolute error was 0.33 eV (29% of the mean size) in rev-vdW-DF2, 0.49 (43%) in r²SCAN+rVV10, 0.33 (29%) in optB88-vdW and 0.29 (25%) in RPBE. In rev-vdW-DF2, all of them were too strong. RPBE's error is mostly that of NH₃ and two alkanes, which it binds too weakly or not at all. In rev-vdW-DF2, 7 differences between them of over 0.2 eV (0.61 on average) were 25% off, and 100% had the right sign. So rev-vdW-DF2 missed our pass mark (0.2 eV and 25%, with differences under 50% off and 85% right in sign). Trends between faces are barely tested. No measured case had a halogen, a precursor or a large ligand, or was on Mo or a compound.", "That check is of clean faces. Among spectators only two values were checked, water's binding among O on Ru and CO's barrier to burning among O on Rh (with 0.44 of a layer, against the measured 0.5), and the mean absolute error was 0.18 eV (20% of the mean size) in rev-vdW-DF2, 0.33 (37%) in r²SCAN+rVV10, 0.18 (21%) in optB88-vdW and 0.27 (30%) in RPBE. These are too few for a pass.", "A lower arrangement may exist. A fragment that is no step's reactant has seldom had such a start.", "Of 161 random states and tops on covered faces, a search twice as long from another seed found one lower by over 0.1 eV for 29 (18%), by 1.12 eV at most, and only a higher one for 25. It found one for 1 of the 2 that had none.", "In 14 random cases with no spin in the narrower cells, VASP's r²SCAN+rVV10 gave the saddles' heights over their two ends within 0.008 eV of this program's on average (1.0% of their mean size), and 0.04 eV at worst."], "search": "The learned potential PET-MAD relaxed 56 starts, and then 32 changes to the lowest. The starts brought the free molecule down onto the layer or into a hole in it, or took its poses from the clean face, so a lower form may lie behind a barrier. Some were set aside, as two spectators came within bonding distance (1 start); it broke up (1 start). Another learned potential relaxed the lowest again. DFT relaxed 5 of the proposed structures.", "reaction": "SiH4(g) → SiH4*", "its_energy_eV": {"covered": {"rev-vdW-DF2": -0.24, "r²SCAN+rVV10": -0.25, "optB88-vdW": -0.32, "RPBE": 0.08, "range": "0.40 eV, 180% of their mean size (0.08 eV without RPBE)", "signs": "differ, but only by RPBE's"}, "clean": {"rev-vdW-DF2": -0.42, "r²SCAN+rVV10": -0.51, "optB88-vdW": -0.37, "RPBE": 0.14}}, "rise_from_the_clean_face_eV": {"rev-vdW-DF2": 0.18, "r²SCAN+rVV10": 0.26, "optB88-vdW": 0.05, "RPBE": -0.07, "range": "0.33 eV, 236% of their mean size (0.21 eV without RPBE)", "signs": "differ, but only by RPBE's"}, "in_rev-vdW-DF2": {"bonded": "it lies clear of the slab", "bonded_on_the_clean_face": "Si to 1 Rh; H to 1 Rh", "bonds_to_the_slab_Å": "none, and the nearest contact is 4.67 Å", "own_bonds_Å": {"Si1–H2": 1.49, "Si1–H3": 1.49, "Si1–H4": 1.49, "Si1–H5": 1.49}, "bader_charge_e": -0.0, "bader_charges_e": {"Si1": 2.62, "H2": -0.66, "H3": -0.66, "H4": -0.65, "H5": -0.66}, "work_function_eV": {"the_layer_alone": 4.34, "with_it": 4.36}, "wavenumbers_cm-1": "41 49 65 134 145 177 879 883 887 944 944 2168 2174 2179 2188", "to_the_nearest_spectators_Å": ["H4–H(l) 2.33", "H3–H(l) 2.77", "Si1–C(l) 3.78"], "structure_Å": "Si1 0.00 0.00 5.02; H2 0.09 1.31 5.72; H3 1.37 -0.44 4.62; H4 -0.85 0.14 3.81; H5 -0.60 -1.01 5.93; H(l) -2.53 0.07 2.19; H(l) 2.97 -0.32 2.36; C(l) 0.73 2.37 2.17"}, "notes": ["SiH4* is bound differently on the clean face (Si to 1 Rh; H to 1 Rh), so the two faces' values are of unlike states."], "run_times": ["a search for a fragment's layers with the learned potential PET-MAD (208 atoms): 9,397 s on 16 vCPUs (AMD EPYC).", "anneals by molecular dynamics, and relaxations with a learned potential, and not DFT (152 atoms): 125 s on one shared H100.", "relaxations with a learned potential, and not DFT, 2 runs (152 to 157 atoms): 2 to 3 s each on one shared H100.", "rev-vdW-DF2 relaxation of a slab in our DFT code, 9 runs (152 to 157 atoms): 181 to 732 s each on 16 vCPUs (AMD EPYC, Intel Xeon).", "rev-vdW-DF2 single point on a slab in our DFT code, with a search for lower electronic states, 4 runs (152 to 157 atoms): 73 to 431 s each on 16 vCPUs (AMD EPYC, Intel Xeon).", "a search for a fragment's poses with the learned potential PET-MAD (101 atoms): 139 s on 16 vCPUs (AMD EPYC).", "a search for a fragment's poses among spectators with the learned potential PET-MAD (157 atoms): 1,207 s on 16 vCPUs (Intel Xeon).", "r²SCAN+rVV10 single point on a slab in our DFT code, with a search for lower electronic states, 2 runs (152 to 157 atoms): 179 to 285 s each on 16 vCPUs (AMD EPYC).", "optB88-vdW single point on a slab in our DFT code, with a search for lower electronic states, 2 runs (152 to 157 atoms): 48 to 88 s each on 16 vCPUs (AMD EPYC, Intel Xeon).", "RPBE single point on a slab in our DFT code, with a search for lower electronic states, 2 runs (152 to 157 atoms): 38 to 46 s each on 16 vCPUs (AMD EPYC).", "rev-vdW-DF2 force constants of an adsorbate by finite differences in our DFT code (157 atoms): 990 s on 16 vCPUs (Intel Xeon)."]}